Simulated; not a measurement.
{"formula": "Rb3SrCu2Cl9", "space_group": "P-3m1", "property": "relaxed structure and formation energy", "method": {"name": "r²SCAN+rVV10", "program": "dft", "known_error": "On compounds with a large volume per atom in our tests, it missed measured formation enthalpies by 0.06 eV per atom and volumes by 1.7% on average. Its competing phases and elements may have used any of our builds. Put on one zero, their energies agreed within 0.13 meV per atom in nine of ten, but about one magnetic run in fifty ended in another state."}, "notes": ["A learned potential took the relaxation's first steps, and DFT finished it. No distortion of lower symmetry was looked for, except any that an order of spins or orbitals brings, so the crystal may be unstable against one.", "The hull is built from a list of measured and predicted phases of these elements, in the same method. Most of those were relaxed by a learned potential and then loosely by DFT, which in a few left the potential's cell as it was.", "In our tests the cohesive energies of 22 transition metals missed by 0.4 eV per atom on average, and a compound carries its elements' errors in proportion.", "A label such as Rb1 counts that element's sites, in the structure's order.", "The formation energy is relative to bcc Rb, fcc Sr (ferromagnetic in r²SCAN+rVV10, unlike the real metal; the moments lower that metal by about 8 meV per Sr atom), fcc Cu and Cl₂ molecules.", "Our list of phases has no other structure of this formula, so none was compared.", "Its gap is called direct or indirect in the zone of the magnetic cell, which is twice as large as the crystal's primitive cell and folds its bands.", "Without a U, the gap in r²SCAN+rVV10 of a compound with moments on an open d shell can be several times too narrow.", "r²SCAN+rVV10 can choose the wrong magnetic order, or give one to a crystal that really has none."], "structure": {"cell": {"a": 7.105, "c": 8.949}, "sites": [["Rb", "1a", 0, 0, 0], ["Rb", "2d", "1/3", "2/3", 0.3123], ["Sr", "1b", 0, 0, 0.5], ["Cu", "2d", "1/3", "2/3", 0.8507], ["Cl", "3e", 0.5, 0, 0], ["Cl", "6i", 0.1766, 0.8234, 0.6929]], "relaxed_in": "r²SCAN+rVV10", "before_relaxation": {"source": "a calculated one from the Alexandria database", "space_group": "P-3m1", "cell": {"a": 7.22, "c": 9.128}, "sites": [["Rb", "1a", 0, 0, 0], ["Rb", "2d", "1/3", "2/3", 0.3063], ["Sr", "1b", 0, 0, 0.5], ["Cu", "2d", "1/3", "2/3", 0.8489], ["Cl", "3e", 0.5, 0, 0], ["Cl", "6i", 0.1763, 0.8237, 0.6933]]}}, "values": {"formation_energy_eV_per_atom": -1.797, "energy_above_hull_meV_per_atom": 69, "cohesive_energy_eV_per_atom": 3.43, "band_gap_eV": 0.3, "gap_is_direct": true, "least_direct_gap_eV": 0.3, "density_g_per_cm3": 3.35, "volume_Å3_per_atom": 26.08, "magnetic_order": "antiferromagnetic", "kind_of_order_is_decided_in_this_method": true, "net_moment_μB_per_formula_unit": 0.0, "dimensions_of_bonding": 3, "is_polar": false, "nearest_neighbours_Å": {"Cu–Cl": 2.39, "Sr–Cl": 2.78, "Rb–Cl": 3.47}, "neighbours": {"Rb1": "12 Cl (6 at 3.50 and 6 at 3.55 Å) [RbCl₁₂ cuboctahedron]", "Rb2": "12 Cl (3 at 3.47, 6 at 3.55 and 3 at 3.91 Å) [RbCl₁₂ cuboctahedron]", "Sr": "6 Cl at 2.78 Å [SrCl₆ octahedron, angles 85 to 95°]", "Cu": "6 Cl (3 at 2.39 and 3 at 2.45 Å) [CuCl₆ octahedron]", "Cl1": "2 Cu at 2.45 Å (180° apart) and 4 Rb (2 at 3.47 and 2 at 3.55 Å)", "Cl2": "1 Cu at 2.39 Å, 1 Sr at 2.78 Å and 4 Rb (1 at 3.50, 2 at 3.55 and 1 at 3.91 Å)"}, "lowest_mixture_of_other_formulas": [{"formula": "RbCuCl3", "space_group": "I4/mcm", "share_of_atoms": 0.5, "formation_energy_eV_per_atom": -1.451, "structure_is_from": "the Materials Project"}, {"formula": "RbSr2Cl5", "space_group": "P2_1/c", "share_of_atoms": 0.267, "formation_energy_eV_per_atom": -2.795, "structure_is_from": "the Materials Project"}, {"formula": "Rb2CuCl4", "space_group": "Cmce", "share_of_atoms": 0.233, "formation_energy_eV_per_atom": -1.693, "structure_is_from": "the Materials Project"}], "energy_above_that_mixture_meV_per_atom": 69}, "notes_on_the_results": {"notes": ["Through its 6 Cl, Sr shares corners with 6 Cu. Through its 6 Cl, Cu shares corners with 3 Sr and 3 Cu (Cu–Cl–Cu 180°). That count leaves out Rb.", "In its magnetic order, a distortion strains the crystal by up to 1.2% and shifts atoms by up to 0.05 Å, which is averaged out in the structure that is given. Before that averaging, Cu has 6 Cl (1 at 2.33, 3 at 2.42 and 2 at 2.46 Å)."]}, "run_times": {"relaxation_and_ground_state": ["The learned potential PET-MAD, first guess at the structure, which DFT may not use (15 atoms): 16 s on 4 vCPUs (Intel Xeon).", "r²SCAN+rVV10 single point, 2 runs (15 atoms): 15 s (100 k-points, light settings) and 21 s (36 k-points, spin-polarised) on 4 vCPUs (Intel Xeon).", "r²SCAN+rVV10 single point, 14 runs (spin-polarised): from 10 s (15 atoms, 100 k-points, light settings) to 1.7 min (30 atoms, 144 k-points) on 16 vCPUs (Intel Xeon), summing to 9.3 min.", "r²SCAN+rVV10 relaxation, 2 runs (spin-polarised, 5 steps): 24 s (15 atoms, 108 k-points) and 36 s (30 atoms, 24 k-points) on 16 vCPUs (Intel Xeon).", "r²SCAN+rVV10 single point with band energies, 2 runs (30 atoms, 144 k-points, spin-polarised): 1.8 min (bands at 21 k-points) and 3.4 min (bands at 50 k-points) on 16 vCPUs (Intel Xeon).", "Together these used 4.2 vCPU-hours."]}}